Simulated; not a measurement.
{"formula": "Sr3Co2O5Cl2", "space_group": "Imm2", "property": "a calculation that gave no result", "of": {"calculation": "a slab", "settings": {"faces": 3, "most_electrons": 3000, "hybrid_electrons": 1650, "states": true, "thickness": 12, "hybrid": true}, "face": "(1 1 0)", "cut": "2 of 2"}, "method": {"name": "a slab, for the crystal as relaxed in r²SCAN+U (U = 2.3 eV on Co)", "program": "dft"}, "notes": ["The remaining notes are on the crystal's structure and ground state.", "In our tests on oxides, the gap in r²SCAN with a U missed measured ones by 0.5 eV on average, and was about as often too wide as too narrow.", "r²SCAN+U can choose the wrong magnetic order, or give one to a crystal that really has none.", "With a U, an order of the d orbitals can distort a crystal far more than it really does."], "caution": "Some of these results are doubtful; see the notes after them.", "structure": {"cell": {"a": 4.075, "b": 23.987, "c": 3.76}, "sites": [["Sr", "2a", 0, 0, 0], ["Sr", "4d", 0, 0.1552, 0.0044], ["Co", "4d", 0, 0.4218, 0.0071], ["O", "2b", 0, 0.5, 0.973], ["O", "4d", 0, 0.0847, 0.5039], ["O", "4d", 0, 0.4076, 0.4985], ["Cl", "4d", 0, 0.2961, 0.0031]], "relaxed_in": "r²SCAN+U (U = 2.3 eV on Co)", "starting_structure": "a measured one from the Crystallography Open Database"}, "ground_state": {"method": "r²SCAN+U", "program": "dft", "energy_above_hull_meV_per_atom": 16, "magnetic_order": "antiferromagnetic"}, "notes_on_the_results": {"notes": ["Those differ slightly, which adds to the error of any difference between the runs, and can by itself fail a check.", "The slab of (1 1 0) gave no values. A run needed more time or memory than it was given.", "The remaining notes are on the crystal's structure and ground state.", "The crystal's relaxation began in space group I4/mmm with 12 atoms in the primitive cell, and didn't keep that symmetry."]}, "run_times": {"this_calculation": ["The learned potential PET-OMat, first guess at the structure, which DFT may not use (24 atoms): 9 s on 4 vCPUs (AMD EPYC).", "The learned potential PET-OMat, screening and relaxations of candidate slabs, 5 runs: from 86 s (at most 96 atoms, 1 face) to 6.8 min (at most 96 atoms, 11 faces) on 16 vCPUs (AMD EPYC), summing to 17 min.", "r²SCAN+U single point, with its SCF unconverged, 4 runs (spin-polarised, cell with vacuum): from 33 min to 55 min (both of those: 120 atoms, 6 k-points) on 32 vCPUs (Intel Xeon), summing to 2.7 h.", "r²SCAN+U single point, with its SCF unconverged, 2 runs (96 atoms, 8 k-points, spin-polarised, cell with vacuum): 2.5 to 6.2 h each on 16 vCPUs (Intel Xeon).", "r²SCAN+U single point, out of memory, 3 runs (spin-polarised, cell with vacuum): from 5 s (120 atoms, 6 k-points) to 8 s (96 atoms, 8 k-points) on 32 vCPUs, summing to 19 s.", "r²SCAN+U single point, 2 runs (spin-polarised, cell with vacuum): 27 min (96 atoms, 8 k-points) and 2.3 h (120 atoms, 6 k-points) on 32 vCPUs (Intel Xeon).", "r²SCAN+U single point, 12 runs (spin-polarised): from 11 s (24 atoms, 40 k-points) to 28 min (120 atoms, 6 k-points, cell with vacuum) on 16 vCPUs, summing to 75 min.", "r²SCAN+U single point (120 atoms, 35 k-points, spin-polarised, cell with vacuum): 86 min on 32 vCPUs (Intel Xeon).", "r²SCAN+U relaxation in a fixed cell, 7 runs (spin-polarised): from 55 s (24 atoms, 42 k-points, 6 steps) to 26 min (120 atoms, 6 k-points, cell with vacuum, 13 steps) on 16 vCPUs (Intel Xeon), summing to 62 min.", "r²SCAN+U single point with band energies, 3 runs (spin-polarised): from 10 s (24 atoms, 24 k-points, bands at 1 k-point) to 18 min (120 atoms, 6 k-points, bands at 17 k-points, cell with vacuum) on 16 vCPUs, summing to 29 min.", "HSE06 single point with band energies (24 atoms, 24 k-points, bands at 4 k-points, spin-polarised): 2.2 min on 16 vCPUs (Intel Xeon).", "HSE06 single point, with its SCF unconverged, 2 runs (72 atoms, 2 k-points, spin-polarised, cell with vacuum): 11 to 18 min each on 32 vCPUs (Intel Xeon).", "Together these used 424 vCPU-hours."]}}